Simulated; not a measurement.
{"step": "SiH(CH3)3* → Si(CH3)3* + H*", "face": "W(110)", "about": "Part of a network of reactions for the thermal atomic layer deposition of W on itself. The slab was cut from the crystal at rev-vdW-DF2's lattice (a = 3.172 Å), and is 6.7 Å thick, with its lowest 50% of atoms held. In rev-vdW-DF2's tests of this slab with Cl, CO and an adatom, a finer k-mesh than the energies' moved an energy of adsorption by up to 0.04 eV (2.1%), a wider cell (where the site was the same) by 0.010 eV (0.5%), and more held layers by 0.02 eV (0.8%), where the percentages are of those energies' mean size.", "method": "Plane-wave PAW DFT in our DFT code. rev-vdW-DF2 made the structures and vibrations, from starts that learned potentials proposed, and r²SCAN+rVV10, optB88-vdW and RPBE are single points on those structures. optB88-vdW is close kin to rev-vdW-DF2, so their agreement shows little, and RPBE has no dispersion, so it binds large fragments too weakly. A star marks what is adsorbed. Each fragment is alone in its cell on a clean face, where a film that grows is crowded and rough. Energies are electronic, with no zero-point energy unless they say so. The slab is W64, with its lowest 32 atoms held, in a cell of 1.14 nm² by 25 Å, with a dipole correction. Its k-mesh is 3×3 for structures and 3×3 for energies, which are extrapolated from a Gaussian smearing of 0.2 eV. Each energy had a search for lower electronic states. rev-vdW-DF2's also tested for a magnet, and the other methods have spin only where it found one. Wavenumbers are with the slab held still, so by the reduced mass the stretch of a bond to one of its atoms is too low, by up to about half where that atom is much the lighter. Reactants and products are each at their lowest found, and apart, from runs that aren't among those timed here. For a metal complex that any cycle doses, a whole silane, H2, O2, O3 and N2O, that is only among the forms in which it lands from the gas. Free molecules and solids were relaxed in rev-vdW-DF2 too, in cells and meshes of their own, and each method has one cutoff for them and the slab. Atoms count as bonded within 1.22 times the sum of their covalent radii plus 0.1 Å, and hollows of different stacking aren't told apart.", "search": "The learned potential PET-MAD began 18 scans and 40 guesses with the bonds half made, and refined the lowest. Another learned potential climbed from 32 copies of the lowest tops. DFT tried 3 of the lowest paths, and a lower one may exist. Moves between sites and conformers are taken to be faster than the step. One calculator jumped between all these structures, which is the likely cause of any warning on its trajectory's energy.", "known_errors": ["Against 15 barriers of small molecules on Ru, Rh, Ir and NiAl, derived from measurements (three are those of functionals that match molecular beams, one of them RPBE), the mean absolute error was 0.41 eV (46% of the mean size) in rev-vdW-DF2, 0.50 (55%) in r²SCAN+rVV10, 0.35 (39%) in optB88-vdW and 0.16 (18%) in RPBE. On average rev-vdW-DF2 put the 7 from the gas 0.56 eV (77%) too low, the 5 splittings on the surface 0.29 eV (31%) too low and the 3 recombinations 0.28 eV (22%) too high. In rev-vdW-DF2, 29 differences between them of over 0.2 eV (0.87 on average) were 58% off, and 86% had the right sign. So rev-vdW-DF2 missed our pass mark (0.2 eV and 25%, with differences under 50% off and 85% right in sign). RPBE met it. Trends between faces are barely tested. No measured case had a halogen, a precursor or a large ligand, or was on Mo or a silicide.", "A random 162 steps were searched again on PET-MAD alone, about three times as hard and from another seed. In rev-vdW-DF2 its top was over 0.1 eV lower (about 14% of a typical barrier) in 24, and that much higher in 11. Only 10 of the lower ones were converged saddles that lead to the products, and those were at most 0.5 eV lower.", "As a test of the program alone, VASP made r²SCAN+rVV10 single points on the same structures for 1099 steps of smaller fragments without spin. Its barriers differed from our DFT code's by a mean 0.004 eV (0.6% of their mean size), and by at most 0.03."], "outcome": "In DFT a rough band between a minimum of the reactants and one of the products showed no saddle above both, so the top is the highest minimum on it.", "top_above_the_free_molecule_eV": {"rev-vdW-DF2": -0.92, "r²SCAN+rVV10": -1.08, "optB88-vdW": -0.96, "RPBE": -0.08, "range": "1.00 eV, 132% of their mean size (0.16 eV without RPBE)", "signs": "agree"}, "rates": {"about": "By transition-state theory, at kT/h over the highest in free energy of the top and the two sides, with no tunnelling, diffusion or count of equivalent paths. Where two fragments meet, a constant is per site, and is to be multiplied by both coverages. The adsorbate's atoms vibrate harmonically on a rigid slab, with imaginary modes and those under 50 cm⁻¹ raised to that, which understates the entropy of what is loosely bound.", "°C": [200, 300, 400], "backward": {"rev-vdW-DF2_zero_point_change_to_the_top_eV": 0.06, "rev-vdW-DF2_prefactor_over_the_top_at_300_°C_per_s": "1.2e+15", "log10_rate_constant_per_s": {"rev-vdW-DF2": [3.3, 5.5, 7.0], "r²SCAN+rVV10": [0.3, 3.0, 4.9], "optB88-vdW": [5.6, 7.4, 8.6], "RPBE": [7.0, 8.6, 9.6], "range": [6.7, 5.6, 4.7], "range_without_RPBE": [5.3, 4.4, 3.7]}}}, "in_rev-vdW-DF2": {"apart": {"Si(CH3)3*": "Si to 3 W; C to 1 W (×2); H to 1 W (×2)", "H*": "H to 3 W"}, "along_the_path": {"before": {"eV_against_the_top_on_the_structures_mesh": 0.0, "parting_Si5–H6_Å": 1.57, "bonded": "H to 1 W"}, "top": {"eV_against_the_top_on_the_structures_mesh": 0.0, "parting_Si5–H6_Å": 1.57, "bonded": "H to 1 W"}, "after": {"eV_against_the_top_on_the_structures_mesh": -0.93, "parting_Si5–H6_Å": 2.84, "bonded": "Si to 3 W; H to 2 W; C to 1 W (×2); H to 1 W (×2)"}}, "at_the_top": {"bonds_to_the_slab_Å": {"H6–W(s)": [1.86]}, "own_bonds_Å": {"C1–Si5": 1.87, "Si5–H6": 1.57, "Si5–C7": 1.88, "Si5–C11": 1.87}, "bader_charge_e": -0.02, "bader_charges_e": {"C1": -0.74, "Si5": 2.71, "C7": -0.71, "C11": -0.74}, "work_function_eV": {"clean": 5.02, "with_it": 4.22}, "d_band_centre_of_the_bonded_atoms_when_clean_eV": 0.0, "largest_move_of_a_slab_atom_Å": 0.07, "wavenumbers_cm-1": "20i 25 33 47 101 127 155 178 198 201 207 218 399 593 668 672 687 721 750 799 835 841 910 1234 1235 1245 1380 1385 1389 1396 1403 1411 1965 2910 2921 2937 2979 2994 3002 3012 3014 3020", "structure_Å": "C1 0.00 0.00 3.64; H2 0.12 0.14 4.73; H3 0.87 0.46 3.14; H4 -0.90 0.55 3.33; Si5 -0.14 -1.83 3.27; H6 -0.85 -1.98 1.87; C7 -1.54 -2.62 4.23; H8 -1.32 -2.60 5.31; H9 -1.67 -3.67 3.94; H10 -2.49 -2.09 4.06; C11 1.47 -2.74 3.54; H12 1.70 -2.69 4.62; H13 2.31 -2.28 2.99; H14 1.40 -3.79 3.25; W(s) -0.34 -2.02 0.07"}}, "notes": ["SiH(CH3)3* has no energy, as it relaxed to Si(CH3)3* + H*."], "doubts": ["Some of these results are doubtful; see the notes after them."], "notes_on_the_results": {"doubts": ["On PET-MAD the molecule broke as it landed in 16 of 112 tries, so it probably also has a faster way to split than this one."]}, "run_times": ["a search for a fragment's poses with the learned potential PET-MAD (78 atoms): 520 s on 16 vCPUs (Intel Xeon).", "a search for a step's saddles with the learned potential PET-MAD (78 atoms): 930 s on 16 vCPUs (Intel Xeon).", "rev-vdW-DF2 search for a saddle and its ends in our DFT code, with the learned potential PET-MAD choosing the steps, 2 runs (78 atoms): 275 to 5,570 s each on 16 vCPUs (AMD EPYC, Intel Xeon).", "rev-vdW-DF2 relaxation of a slab in our DFT code (64 atoms): 78 s on 16 vCPUs (Intel Xeon).", "rev-vdW-DF2 single point on a slab in our DFT code, with a search for lower electronic states, 3 runs (64 to 78 atoms): 122 to 322 s each on 16 vCPUs (AMD EPYC, Intel Xeon).", "r²SCAN+rVV10 single point on a slab in our DFT code, with a search for lower electronic states, 2 runs (64 to 78 atoms): 151 to 201 s each on 16 vCPUs (AMD EPYC).", "optB88-vdW single point on a slab in our DFT code, with a search for lower electronic states, 2 runs (64 to 78 atoms): 45 to 151 s each on 16 vCPUs (AMD EPYC, Intel Xeon).", "RPBE single point on a slab in our DFT code, with a search for lower electronic states, 2 runs (64 to 78 atoms): 29 to 62 s each on 16 vCPUs (AMD EPYC).", "searches for saddles and their ends with a learned potential, and not DFT (78 atoms): 16 s on one shared H100.", "rev-vdW-DF2 force constants of an adsorbate by finite differences in our DFT code, 3 runs (78 atoms): 1,215 to 1,931 s each on 16 vCPUs (Intel Xeon)."]}